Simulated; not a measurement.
{"formula": "NbAuZn2", "space_group": "P4/mmm", "property": "electric field gradients and quadrupole couplings", "method": {"name": "r²SCAN", "program": "dft", "known_error": "These runs use's own PAW data, which differ from the ground state's."}, "notes": ["The gradients are for atoms at rest. Vzz is the tensor's principal value of largest size. A coupling is the size of eQVzz/h, for the isotope's tabulated quadrupole moment Q (Stone, IAEA, INDC(NDS)-0833, 2021).", "Spin–orbit coupling is left out, which can move the gradients at and beside Au. In our tests it moved some heavy elements' by next to nothing, and Bi's in Bi₂Se₃ by over half."], "caution": "Some of these results are doubtful; see the notes after them.", "structure": {"cell": {"a": 2.889, "c": 7.559}, "sites": [["Nb", "1a", 0, 0, 0], ["Au", "1b", 0, 0, 0.5], ["Zn", "2h", 0.5, 0.5, 0.2583]], "relaxed_in": "r²SCAN", "starting_structure": "a calculated one from the Alexandria database"}, "values": {"sites": {"Nb": {"Vzz_1e21_V_per_m2": 7.26, "asymmetry": 0.0, "isotope": "93Nb", "quadrupole_coupling_size_MHz": 56.2, "highest_NQR_line_MHz": 9.36}, "Au": {"Vzz_1e21_V_per_m2": 6.75, "asymmetry": 0.0, "Vzz_axis": "along c", "isotope": "197Au", "quadrupole_coupling_size_MHz": 89.3, "highest_NQR_line_MHz": 44.6}, "Zn": {"Vzz_1e21_V_per_m2": -2.07, "asymmetry": 0.0, "isotope": "67Zn", "quadrupole_coupling_size_MHz": 6.11, "highest_NQR_line_MHz": 1.83}}}, "ground_state": {"method": "r²SCAN", "program": "dft", "energy_above_hull_meV_per_atom": 58, "magnetic_order": "none"}, "notes_on_the_results": {"notes": ["By Löwdin's projections in the DFT code, Au's d orbitals hold 9.78 electrons, and dxy + dx²−y² − (dxz + dyz)/2 − dz² is 0.00, with z along the axis of Vzz. These counts move charge from anions to cations, so they compare only between sites with like neighbours, and to about 0.03 electron. A positive imbalance makes Vzz more positive, but uneven p orbitals, which aren't counted, often outweigh it.", "The gradient at Au is less sure than the known error says. Those of linear gold(I) were 11 to 38% too small, and those of square-planar gold(III) up to 1.9 mm/s off, most of all where the measured one is near zero.", "At Nb and Zn, a coarser mesh of k-points may change the gradient by up to a quarter, or by 0.04 × 10²¹ V/m² where it is small."]}, "run_times": {"this_property": ["r²SCAN single point with electric field gradients (4 atoms, 15,680 k-points): 56 s on 4 vCPUs (Intel Xeon).", "r²SCAN single point with electric field gradients on a coarser k-mesh as a check (4 atoms, 6,174 k-points): 16 s on 4 vCPUs (Intel Xeon).", "r²SCAN single point (4 atoms, 3,380 k-points): 26 s on 4 vCPUs (Intel Xeon).", "Together these used 6.5 vCPU-minutes."]}}